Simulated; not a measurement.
{"formula": "Ag2Sc2HfS6", "space_group": "P-31m", "property": "effective masses", "method": {"name": "r²SCAN without spin–orbit coupling or phonons, as the bare bands' conductivity masses, averaged over each edge's carriers at 300 K", "program": "The DFT code and BoltzTraP2 26.3.1", "known_error": "In our tests against HSE06 with spin–orbit coupling, r²SCAN's mean masses were 8% off for the electrons of 12 semiconductors and 13% off for the holes of nine, which were mostly too light."}, "notes": ["A carrier's mass is the harmonic mean over directions.", "The distance to the next band is the least at one k-point, among the states within 0.1 eV of the edge.", "The remaining notes are on the crystal's structure and ground state.", "r²SCAN puts Cu's and Ag's filled d levels too high, so such a compound's gap is typically 0.6 to 1.1 eV too narrow, and can close."], "structure": {"cell": {"a": 6.383, "c": 6.392}, "sites": [["Ag", "2c", "1/3", "2/3", 0], ["Sc", "2d", "1/3", "2/3", 0.5], ["Hf", "1b", 0, 0, 0.5], ["S", "6k", 0.3283, 0, 0.2735]], "relaxed_in": "r²SCAN", "starting_structure": "a calculated one from the Alexandria database"}, "values": {"electron_mass_mₑ": 0.65, "electron_masses_by_direction_mₑ": {"in the ab plane": 0.57, "along c": 0.92}, "electron_density_of_states_mass_mₑ": 1.5, "effective_density_of_conduction_states_at_300_K_per_cm3": 4.8e+19, "conduction_bottom_at": "L", "distance_to_the_next_conduction_band_eV": 0.28, "hole_mass_mₑ": 0.58, "hole_masses_by_direction_mₑ": {"in the ab plane": 0.76, "along c": 0.4}, "hole_density_of_states_mass_mₑ": 2.4, "effective_density_of_valence_states_at_300_K_per_cm3": 9.3e+19, "valence_top_at": "A", "distance_to_the_next_valence_band_eV": 0.0}, "ground_state": {"method": "r²SCAN", "program": "dft", "energy_above_hull_meV_per_atom": 20, "magnetic_order": "none"}, "notes_on_the_results": {"notes": ["The remaining notes are on the crystal's structure and ground state.", "The crystal's relaxation began in space group C2/m with 11 atoms in the primitive cell, and ended within 0.03 Å of the higher symmetry of space group P-31m."]}, "run_times": {"this_property": ["r²SCAN single point with band energies, 2 runs (11 atoms, 36 k-points): 24 s (bands at 72 k-points) and 28 s (bands at 80 k-points) on 4 vCPUs (Intel Xeon).", "r²SCAN single point with band energies, 4 runs (11 atoms, 36 k-points): from 18 s (bands at 270 k-points) to 26 s (bands at 320 k-points) on 16 vCPUs, summing to 87 s.", "BoltzTraP2, band interpolation and Boltzmann transport (11 atoms, 6 bands, 650 irreducible k-points): 28 s on 4 vCPUs (Intel Xeon).", "Together these used 29 vCPU-minutes."]}}